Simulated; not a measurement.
{"material": "amorphous SiO₂/largely crystalline HfO₂ with an oxide layer of 50% Be and 50% Ga", "family": "dipole layers between amorphous silica and largely crystalline hafnia", "design": {"dopant": "Be", "codopant": "Ga", "share": 50}, "added_cations_1e14_per_cm2": {"Be": 3.63, "Ga": 3.63}, "method": "Learned potentials made this structure. NEP89 quenched the two films, and PET-MAD relaxed them, and then, with every mass set to 25 u, melted the middle of the stack at 5000 K, held it at 3200 K for 4.5 ps, cooled it to 1400 K in 9 ps and then to 100 K, and relaxed it. r²SCAN at 500 eV (PAW, Γ point, dipole correction) then relaxed it for up to 12 steps, towards 0.12 eV/Å. Atoms tagged 0 stayed where the potentials put them, and those tagged 2 moved as one body. The undoped stacks' and crystalline oxides' values were calculated beforehand in the DFT code, with the same PAW files. A threshold shift is the vacuum step of a blank, which is the same stack with a layer of HfO₂, less this stack's.", "check_against_measurements": "This method missed its check: for six elements, differences between mean shifts were 0.32 V off, where 0.25 was allowed and predicting no change gives 0.44. That supports a large change's direction, and not its size. The other quantities are unchecked. No measured shift was compared for Be. No measured shift was compared for Ga.", "limits": "There is no silicon channel, gate metal or fixed charge, and the layer was put at the interface by hand. The potentials have no explicit long-range electrostatics. PET-MAD's energies favour large dipoles more than r²SCAN's do, so it probably exaggerates differences between layers. The slab's free faces can set its gap. The melt's height is fixed by an assumed volume for each oxide, which the added thickness mostly repeats.", "note": "This is one small glass. Its step scatters from glass to glass by 0.6 to 1.2 V, depending on the layer, so only the mean of many is a prediction. A state's shares are as the DFT code divides it among the atoms, and another division would give other shares.", "zero_of_the_shifts": "The blank only adds HfO₂ to HfO₂, which should shift nothing, yet its vacuum step lies 0.26 ± 0.05 V from that of the stack with no layer, for an unknown cause. So the zero of these shifts is unsure by about that much, and those from the blank were mostly more negative than the measured ones.", "threshold_shift_of_all_cells_V": {"mean": 0.03, "standard_error": 0.076, "cells": 126, "mean_from_the_stack_with_no_layer": 0.293}, "r2SCAN": {"vacuum_step_hafnia_less_silica_eV": -0.648, "slab_gap_eV": 4.137, "highest_filled_state_shares": {"O": 0.95, "Si": 0.0, "Hf": 0.04, "Ga": 0.0, "Be": 0.0}, "lowest_empty_state_shares": {"O": 0.52, "Si": 0.05, "Hf": 0.35, "Ga": 0.06, "Be": 0.01}, "threshold_shift_V": -1.192, "largest_force_left_eV_per_angstrom": 0.101, "dopants": {"Be": {"effective_coordination_number": 3.32, "oxygen_bond_angstrom": 1.593, "share_of_its_oxygens_on_Si": 0.0, "share_of_its_oxygens_on_Hf": 0.92}, "Ga": {"effective_coordination_number": 3.68, "oxygen_bond_angstrom": 1.839, "share_of_its_oxygens_on_Si": 0.27, "share_of_its_oxygens_on_Hf": 0.73}}, "Si_O_Si_bridges": 46, "oxygens_on_one_Si": 4, "O_O_bonds": 0}, "structure_from_the_learned_potentials": {"cell_angstrom": [10.5, 10.5, 29.0], "elements": "O Si O Si O O Si Si O Si O Si O O O O Si O O O O Si Si O O O Si O O O O O Si O O O O Si O O O O Si O O Si Si Si O O O Si O O Si O O O O O O Si Si O O O O O Si Si Si Si O Hf O O Hf O O O Hf Hf O O O Hf O Hf O Hf O O Hf O O O O Hf O O O O O Hf Hf O O Hf Hf O O Hf Hf O Hf O O Hf O O O O O O O O Hf O Hf O Hf O O O O O O Hf O O O Hf Hf Hf Ga Ga O O Ga O O Ga Be O Be O O Be O O Be O", "tags": "001110000111110001010111100110010101011101101011111100110110000000000011112222222112121111212222121111112121222222222121111222211122121211112111111111111111111111", "positions_angstrom": [[10.264, 2.8, 5.759], [2.263, 7.018, 7.303], [4.532, 5.792, 13.093], [7.754, 0.551, 12.37], [4.706, 8.543, 13.282], [3.798, 2.827, 8.548], [10.419, 5.594, 7.799], [8.931, 3.667, 6.268], [3.517, 6.931, 6.3], [5.466, 7.102, 13.549], [5.384, 1.788, 10.273], [4.053, 2.698, 10.154], [7.881, 4.521, 12.012], [4.979, 9.822, 11.03], [2.628, 7.058, 8.884], [5.298, 7.05, 8.124], [6.586, 6.3, 8.716], [9.111, 10.364, 12.986], [7.691, 7.498, 8.781], [8.87, 6.655, 10.963], [1.378, 5.684, 7.12], [0.248, 10.401, 12.831], [4.926, 10.03, 12.647], [8.991, 2.666, 10.239], [0.577, 0.102, 11.249], [4.754, 1.205, 6.607], [3.985, 2.627, 6.944], [7.416, 0.214, 10.786], [2.487, 3.239, 13.329], [5.816, 10.239, 8.577], [1.142, 0.468, 6.389], [2.474, 7.703, 15.837], [9.658, 3.0, 8.829], [3.753, 0.632, 12.921], [2.437, 2.69, 6.395], [2.258, 5.596, 11.363], [10.167, 6.987, 8.575], [7.503, 5.984, 11.52], [4.378, 4.141, 10.87], [6.394, 0.083, 13.155], [7.506, 3.908, 5.481], [1.471, 8.199, 10.836], [5.932, 0.26, 10.109], [3.308, 9.922, 7.699], [10.358, 3.618, 12.23], [5.055, 7.336, 6.537], [0.561, 9.412, 10.204], [9.053, 7.523, 9.614], [6.482, 5.801, 10.251], [8.049, 2.117, 12.555], [9.522, 8.972, 10.061], [3.971, 5.502, 11.614], [1.452, 8.335, 6.795], [1.031, 9.946, 8.796], [2.524, 7.069, 10.462], [1.183, 1.158, 13.328], [5.306, 8.948, 6.313], [4.09, 6.975, 10.891], [6.82, 6.916, 12.656], [5.923, 6.235, 5.671], [10.247, 4.506, 8.981], [1.723, 9.815, 7.374], [6.281, 4.722, 6.242], [6.855, 5.044, 7.732], [4.933, 3.802, 6.314], [8.547, 2.899, 7.65], [9.44, 5.187, 6.577], [0.447, 2.175, 8.244], [0.943, 2.064, 6.674], [4.836, 10.209, 7.272], [2.566, 1.727, 12.61], [8.874, 3.258, 11.773], [0.333, 3.611, 16.054], [0.627, 9.501, 18.158], [0.606, 6.372, 23.455], [0.601, 8.814, 23.517], [9.356, 2.426, 23.094], [2.352, 6.421, 21.497], [4.102, 6.371, 23.454], [2.353, 1.174, 21.513], [2.352, 7.667, 23.086], [2.251, 2.898, 15.554], [9.409, 0.374, 18.039], [9.353, 9.146, 21.704], [6.18, 3.928, 18.493], [5.855, 2.426, 23.094], [3.933, 2.662, 19.753], [5.703, 1.991, 19.448], [0.98, 7.804, 19.146], [2.647, 6.609, 19.379], [5.85, 6.425, 21.496], [0.679, 2.701, 19.655], [0.605, 5.008, 21.978], [2.353, 3.892, 21.697], [7.604, 8.814, 23.519], [0.604, 3.57, 23.513], [7.256, 10.147, 19.582], [9.353, 7.67, 23.087], [7.813, 5.314, 19.79], [6.603, 7.473, 18.278], [4.404, 6.155, 17.51], [2.376, 0.006, 17.932], [9.157, 3.24, 17.965], [9.563, 6.657, 19.417], [4.103, 10.26, 21.995], [0.596, 0.125, 19.885], [9.356, 6.422, 21.5], [0.654, 4.06, 18.065], [7.605, 10.262, 21.997], [5.855, 3.896, 21.699], [7.605, 1.128, 23.472], [2.354, 2.424, 23.095], [0.603, 10.26, 21.995], [9.357, 3.892, 21.695], [7.607, 5.008, 21.976], [0.607, 1.127, 23.471], [4.102, 8.812, 23.515], [9.468, 1.716, 19.513], [4.105, 1.126, 23.47], [1.043, 5.999, 13.894], [4.011, 5.207, 19.94], [0.135, 9.458, 16.19], [3.312, 1.265, 15.477], [5.855, 9.15, 21.707], [7.607, 3.571, 23.509], [5.854, 1.178, 21.513], [5.853, 7.668, 23.086], [7.737, 9.494, 16.739], [8.13, 7.491, 16.742], [4.691, 9.119, 16.956], [4.103, 5.008, 21.978], [2.352, 9.146, 21.704], [9.124, 8.423, 18.476], [9.354, 1.173, 21.514], [2.035, 5.498, 17.762], [7.602, 6.373, 23.45], [0.798, 9.036, 13.428], [2.416, 1.493, 19.403], [0.544, 5.317, 19.823], [4.196, 0.03, 19.933], [4.103, 3.569, 23.511], [0.734, 7.683, 14.843], [5.445, 9.287, 18.864], [5.75, 5.827, 19.132], [9.109, 0.064, 16.079], [1.197, 4.629, 12.815], [9.284, 5.985, 17.607], [3.427, 4.341, 15.761], [3.902, 0.282, 16.8], [2.794, 2.072, 11.003], [5.735, 7.072, 15.146], [4.237, 7.503, 16.213], [3.331, 5.181, 16.969], [2.108, 2.678, 17.648], [7.734, 3.848, 18.911], [5.362, 0.851, 17.854], [7.682, 2.532, 19.864], [9.499, 2.846, 16.343], [4.202, 7.838, 19.514], [9.254, 7.385, 15.195], [8.222, 9.76, 18.365], [9.032, 1.706, 15.509]]}, "structure_after_r2SCAN": {"cell_angstrom": [10.5, 10.5, 29.0], "elements": "O Si O Si O O Si Si O Si O Si O O O O Si O O O O Si Si O O O Si O O O O O Si O O O O Si O O O O Si O O Si Si Si O O O Si O O Si O O O O O O Si Si O O O O O Si Si Si Si O Hf O O Hf O O O Hf Hf O O O Hf O Hf O Hf O O Hf O O O O Hf O O O O O Hf Hf O O Hf Hf O O Hf Hf O Hf O O Hf O O O O O O O O Hf O Hf O Hf O O O O O O Hf O O O Hf Hf Hf Ga Ga O O Ga O O Ga Be O Be O O Be O O Be O", "tags": "001110000111110001010111100110010101011101101011111100110110000000000011112222222112121111212222121111112121222222222121111222211122121211112111111111111111111111", "positions_angstrom": [[10.264, 2.8, 5.759], [2.263, 7.018, 7.303], [4.549, 5.751, 13.063], [7.8, 0.513, 12.363], [4.759, 8.5, 13.295], [3.798, 2.827, 8.548], [10.419, 5.594, 7.799], [8.931, 3.667, 6.268], [3.517, 6.931, 6.3], [5.487, 7.041, 13.554], [5.396, 1.766, 10.271], [4.068, 2.676, 10.153], [7.934, 4.493, 12.006], [5.022, 9.786, 11.037], [2.628, 7.058, 8.884], [5.298, 7.05, 8.124], [6.586, 6.3, 8.716], [9.153, 10.306, 12.952], [7.691, 7.498, 8.781], [8.881, 6.648, 10.952], [1.378, 5.684, 7.12], [0.294, 10.327, 12.873], [4.977, 9.983, 12.658], [9.015, 2.648, 10.242], [0.652, 0.045, 11.292], [4.754, 1.205, 6.607], [3.985, 2.627, 6.944], [7.442, 0.207, 10.775], [2.538, 3.143, 13.379], [5.816, 10.239, 8.577], [1.142, 0.468, 6.389], [2.523, 7.477, 15.951], [9.658, 3.0, 8.829], [3.803, 0.586, 12.922], [2.437, 2.69, 6.395], [2.276, 5.559, 11.345], [10.167, 6.987, 8.575], [7.53, 5.951, 11.516], [4.398, 4.123, 10.844], [6.444, 0.042, 13.148], [7.506, 3.908, 5.481], [1.47, 8.159, 10.832], [5.951, 0.243, 10.116], [3.308, 9.922, 7.699], [10.408, 3.545, 12.246], [5.055, 7.336, 6.537], [0.581, 9.392, 10.209], [9.055, 7.528, 9.614], [6.504, 5.776, 10.246], [8.102, 2.076, 12.569], [9.535, 8.974, 10.063], [3.982, 5.481, 11.589], [1.452, 8.335, 6.795], [1.031, 9.946, 8.796], [2.526, 7.028, 10.464], [1.243, 1.079, 13.371], [5.306, 8.948, 6.313], [4.1, 6.96, 10.875], [6.842, 6.872, 12.654], [5.923, 6.235, 5.671], [10.247, 4.506, 8.981], [1.723, 9.815, 7.374], [6.281, 4.722, 6.242], [6.855, 5.044, 7.732], [4.933, 3.802, 6.314], [8.547, 2.899, 7.65], [9.44, 5.187, 6.577], [0.447, 2.175, 8.244], [0.943, 2.064, 6.674], [4.836, 10.209, 7.272], [2.607, 1.663, 12.617], [8.916, 3.223, 11.786], [0.424, 3.354, 16.183], [0.721, 9.229, 18.294], [0.689, 6.08, 23.584], [0.684, 8.522, 23.646], [9.438, 2.134, 23.223], [2.435, 6.129, 21.625], [4.184, 6.079, 23.582], [2.436, 0.882, 21.641], [2.435, 7.375, 23.214], [2.315, 2.593, 15.659], [9.503, 0.118, 18.193], [9.435, 8.854, 21.832], [6.264, 3.623, 18.618], [5.938, 2.134, 23.223], [4.028, 2.366, 19.893], [5.799, 1.699, 19.58], [1.06, 7.512, 19.255], [2.714, 6.329, 19.547], [5.932, 6.133, 21.625], [0.799, 2.424, 19.797], [0.688, 4.717, 22.107], [2.436, 3.6, 21.826], [7.686, 8.522, 23.648], [0.686, 3.279, 23.642], [7.335, 9.872, 19.702], [9.436, 7.378, 23.216], [7.89, 5.023, 19.915], [6.719, 7.211, 18.417], [4.609, 5.827, 17.501], [2.469, -0.294, 18.048], [9.262, 2.975, 18.114], [9.643, 6.38, 19.553], [4.186, 9.968, 22.124], [0.691, -0.164, 20.013], [9.438, 6.13, 21.629], [0.783, 3.774, 18.204], [7.687, 9.97, 22.126], [5.937, 3.604, 21.828], [7.687, 0.837, 23.6], [2.436, 2.132, 23.224], [0.686, 9.969, 22.124], [9.44, 3.6, 21.824], [7.689, 4.716, 22.105], [0.689, 0.835, 23.6], [4.184, 8.52, 23.644], [9.57, 1.462, 19.662], [4.187, 0.834, 23.599], [1.109, 5.94, 13.88], [4.112, 4.936, 20.053], [0.211, 9.259, 16.318], [3.365, 0.953, 15.566], [5.937, 8.858, 21.836], [7.69, 3.279, 23.638], [5.936, 0.886, 21.641], [5.935, 7.376, 23.214], [7.816, 9.26, 16.904], [8.258, 7.253, 16.902], [4.768, 8.833, 17.059], [4.186, 4.716, 22.107], [2.435, 8.855, 21.833], [9.227, 8.165, 18.614], [9.437, 0.881, 21.643], [2.21, 5.177, 17.928], [7.684, 6.082, 23.578], [0.811, 8.967, 13.509], [2.527, 1.19, 19.529], [0.621, 5.039, 19.941], [4.286, -0.275, 20.054], [4.185, 3.277, 23.64], [0.81, 7.576, 14.916], [5.534, 9.0, 18.95], [5.827, 5.538, 19.204], [9.172, -0.149, 16.249], [1.256, 4.514, 12.888], [9.344, 5.717, 17.747], [3.482, 4.034, 15.858], [3.986, 0.002, 16.901], [2.823, 2.039, 11.014], [5.741, 6.933, 15.135], [4.295, 7.231, 16.293], [3.478, 4.872, 17.078], [2.193, 2.363, 17.748], [7.807, 3.567, 19.063], [5.432, 0.573, 17.971], [7.774, 2.258, 20.012], [9.573, 2.619, 16.498], [4.284, 7.527, 19.563], [9.378, 7.17, 15.342], [8.318, 9.504, 18.503], [9.084, 1.485, 15.657]]}, "run_times": ["melt and quench of 2 cells with the learned potential PET-MAD, 64 runs (162 atoms): 2,162 to 5,181 s each on 4 vCPUs (AMD EPYC, Intel Xeon).", "r²SCAN relaxation, 127 runs (162 atoms): 99 to 544 s each on 16 vCPUs (AMD EPYC, Intel Xeon).", "HSE06 single point, 4 runs (162 atoms): 390 to 727 s each on 16 vCPUs (AMD EPYC, Intel Xeon)."]}